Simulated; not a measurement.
{"series": "Crystals in R-3m with 1+2 Li and 2 X in the primitive cell: Hall coefficients", "what_changes": "the element X, and at times its site or the structure's type", "about": "These values are gathered from the members' own records, and the series may have further members that aren't given here. A pair of members is compared in the methods that have both. The methods disagree on it if two put it in opposite orders, each by more than any stated margin, and it's otherwise too close to tell if one is within that margin. Signs are counted likewise. A percentage is null where the mean size is within the margin. Agreement between methods doesn't show that they're right.", "quantities": [{"quantity": "the mean weak-field Hall coefficient at 295 K, for equal mean free paths, in 1e-10 m³/C", "methods_and_checks": ["Plane-wave PAW DFT, on perfect crystals at zero pressure, some of which may really be disordered, or stable only at another pressure or temperature. The main method is r²SCAN. Every method takes the main one's 0 K lattice. The transport is semiclassical, and the scattering isn't calculated: all states are assumed to have equal paths. The mean is a third of the Hall tensor's trace, and is negative for electrons. Our Hall coefficients missed their lab check, which was fixed beforehand for equal paths. In 15 nonmagnetic compounds at room temperature, two of them silicides and none an aluminide, the main method's differed from the measured ones by a median 59%, with one sign wrong, and 5 of 14 elements' signs were wrong too. For equal times the compounds' differed by 57%, with no sign wrong. With the phonons' own scattering they differed by 39%, with no sign wrong, in the 14 that gave a value. Most of the measurements are of films or were read off figures, and three doubtful ones were left out. Other studies of three of our worst misses, which we looked for only afterwards, differ from those used by up to tenfold and lie nearer to ours, so these figures may overstate our errors up to twofold."], "members": [{"member": "Li3Al2 (R-3m)", "r²SCAN": 3.83, "PBEsol": 3.76, "LAK": 3.92, "HSE06": 3.9}, {"member": "Li3Ga2 (R-3m)", "r²SCAN": 3.18, "PBEsol": 3.12, "LAK": 3.18, "HSE06": 3.21, "r²SCAN with spin–orbit coupling": 3.19}, {"member": "Li3In2 (R-3m)", "r²SCAN": 3.58, "PBEsol": 3.49, "LAK": 3.65, "HSE06": 3.61, "r²SCAN with spin–orbit coupling": 3.61}], "agreement": {"margin": 0.05, "all methods": {"on_each_member's_sign": {"agree": 3, "disagree": 0}, "on_each_pair's_order": {"agree": 3, "disagree": 0}}, "PBEsol against r²SCAN": {"on_each_member's_sign": {"agree": 3, "disagree": 0}, "on_each_pair's_order": {"agree": 3, "disagree": 0}, "mean_difference": -0.0733, "mean_absolute_difference_as_percent_of_the_mean_size": 2.1, "mean_absolute_difference_in_changes_between_members_as_percent_of_their_mean_size": 4.6}, "LAK against r²SCAN": {"on_each_member's_sign": {"agree": 3, "disagree": 0}, "on_each_pair's_order": {"agree": 3, "disagree": 0}, "mean_difference": 0.0533, "mean_absolute_difference_as_percent_of_the_mean_size": 1.5, "mean_absolute_difference_in_changes_between_members_as_percent_of_their_mean_size": 13.8}, "HSE06 against r²SCAN": {"on_each_member's_sign": {"agree": 3, "disagree": 0}, "on_each_pair's_order": {"agree": 3, "disagree": 0}, "mean_difference": 0.0433, "mean_absolute_difference_as_percent_of_the_mean_size": 1.2, "mean_absolute_difference_in_changes_between_members_as_percent_of_their_mean_size": 6.2}, "r²SCAN with spin–orbit coupling against r²SCAN": {"on_each_member's_sign": {"agree": 2, "disagree": 0}, "on_each_pair's_order": {"agree": 1, "disagree": 0}, "mean_difference": 0.02, "mean_absolute_difference_as_percent_of_the_mean_size": 0.6, "mean_absolute_difference_in_changes_between_members_as_percent_of_their_mean_size": 5.0}}}, {"quantity": "the mean weak-field Hall coefficient at 295 K, for equal relaxation times, in 1e-10 m³/C", "methods_and_checks": ["Plane-wave PAW DFT, on perfect crystals at zero pressure, some of which may really be disordered, or stable only at another pressure or temperature. The main method is r²SCAN. Every method takes the main one's 0 K lattice. The transport is semiclassical, and the scattering isn't calculated: all states are assumed to have equal times. The mean is a third of the Hall tensor's trace, and is negative for electrons. Our Hall coefficients missed their lab check, which was fixed beforehand for equal paths. In 15 nonmagnetic compounds at room temperature, two of them silicides and none an aluminide, the main method's differed from the measured ones by a median 59%, with one sign wrong, and 5 of 14 elements' signs were wrong too. For equal times the compounds' differed by 57%, with no sign wrong. With the phonons' own scattering they differed by 39%, with no sign wrong, in the 14 that gave a value. Most of the measurements are of films or were read off figures, and three doubtful ones were left out. Other studies of three of our worst misses, which we looked for only afterwards, differ from those used by up to tenfold and lie nearer to ours, so these figures may overstate our errors up to twofold."], "members": [{"member": "Li3Al2 (R-3m)", "r²SCAN": 2.63, "PBEsol": 2.74, "LAK": 2.56, "HSE06": 2.62}, {"member": "Li3Ga2 (R-3m)", "r²SCAN": 3.02, "PBEsol": 3.08, "LAK": 2.92, "HSE06": 2.89, "r²SCAN with spin–orbit coupling": 2.87}, {"member": "Li3In2 (R-3m)", "r²SCAN": 2.92, "PBEsol": 3.07, "LAK": 2.9, "HSE06": 2.92, "r²SCAN with spin–orbit coupling": 2.77}], "agreement": {"margin": 0.05, "all methods": {"on_each_member's_sign": {"agree": 3, "disagree": 0}, "on_each_pair's_order": {"agree": 2, "disagree": 0, "too_close_to_tell": 1}}, "PBEsol against r²SCAN": {"on_each_member's_sign": {"agree": 3, "disagree": 0}, "on_each_pair's_order": {"agree": 2, "disagree": 0, "too_close_to_tell": 1}, "mean_difference": 0.107, "mean_absolute_difference_as_percent_of_the_mean_size": 3.7, "mean_absolute_difference_in_changes_between_members_as_percent_of_their_mean_size": 23.1}, "LAK against r²SCAN": {"on_each_member's_sign": {"agree": 3, "disagree": 0}, "on_each_pair's_order": {"agree": 2, "disagree": 0, "too_close_to_tell": 1}, "mean_difference": -0.0633, "mean_absolute_difference_as_percent_of_the_mean_size": 2.2, "mean_absolute_difference_in_changes_between_members_as_percent_of_their_mean_size": 20.5}, "HSE06 against r²SCAN": {"on_each_member's_sign": {"agree": 3, "disagree": 0}, "on_each_pair's_order": {"agree": 2, "disagree": 0, "too_close_to_tell": 1}, "mean_difference": -0.0467, "mean_absolute_difference_as_percent_of_the_mean_size": 1.6, "mean_absolute_difference_in_changes_between_members_as_percent_of_their_mean_size": 33.3}, "r²SCAN with spin–orbit coupling against r²SCAN": {"on_each_member's_sign": {"agree": 2, "disagree": 0}, "on_each_pair's_order": {"agree": 1, "disagree": 0}, "mean_difference": -0.15, "mean_absolute_difference_as_percent_of_the_mean_size": 5.1, "mean_absolute_difference_in_changes_between_members_as_percent_of_their_mean_size": 0.0}}}, {"quantity": "the transverse magnetoresistance at 295 K, in 10 T and for a path of 10 nm, in %", "methods_and_checks": ["Plane-wave PAW DFT, on perfect crystals at zero pressure, some of which may really be disordered, or stable only at another pressure or temperature. The main method is r²SCAN. Every method takes the main one's 0 K lattice. The transport is semiclassical, and the scattering isn't calculated: all states are assumed to have equal paths. It's a mean over three axes at right angles, and has no lab check."], "members": [{"member": "Li3Al2 (R-3m)", "r²SCAN": 0.92, "PBEsol": 0.93, "LAK": 0.91, "HSE06": 0.93}, {"member": "Li3Ga2 (R-3m)", "r²SCAN": 0.86, "PBEsol": 0.86, "LAK": 0.95, "HSE06": 0.93, "r²SCAN with spin–orbit coupling": 0.73}, {"member": "Li3In2 (R-3m)", "r²SCAN": 0.82, "PBEsol": 0.84, "LAK": 0.82, "HSE06": 0.82, "r²SCAN with spin–orbit coupling": 0.64}], "agreement": {"margin": 0.01, "all methods": {"on_each_member's_sign": {"agree": 3, "disagree": 0}, "on_each_pair's_order": {"agree": 2, "disagree": 1}}, "PBEsol against r²SCAN": {"on_each_member's_sign": {"agree": 3, "disagree": 0}, "on_each_pair's_order": {"agree": 3, "disagree": 0}, "mean_difference": 0.01, "mean_absolute_difference_as_percent_of_the_mean_size": 1.2, "mean_absolute_difference_in_changes_between_members_as_percent_of_their_mean_size": 20.0}, "LAK against r²SCAN": {"on_each_member's_sign": {"agree": 3, "disagree": 0}, "on_each_pair's_order": {"agree": 2, "disagree": 1}, "mean_difference": 0.0267, "mean_absolute_difference_as_percent_of_the_mean_size": 3.8, "mean_absolute_difference_in_changes_between_members_as_percent_of_their_mean_size": 100.0}, "HSE06 against r²SCAN": {"on_each_member's_sign": {"agree": 3, "disagree": 0}, "on_each_pair's_order": {"agree": 2, "disagree": 0, "too_close_to_tell": 1}, "mean_difference": 0.0267, "mean_absolute_difference_as_percent_of_the_mean_size": 3.1, "mean_absolute_difference_in_changes_between_members_as_percent_of_their_mean_size": 70.0}, "r²SCAN with spin–orbit coupling against r²SCAN": {"on_each_member's_sign": {"agree": 2, "disagree": 0}, "on_each_pair's_order": {"agree": 1, "disagree": 0}, "mean_difference": -0.155, "mean_absolute_difference_as_percent_of_the_mean_size": 18.5, "mean_absolute_difference_in_changes_between_members_as_percent_of_their_mean_size": 125.0}}}]}